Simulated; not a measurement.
{"formula": "Na2CaRuO4", "space_group": "Imma", "property": "electric field gradients and quadrupole couplings", "method": {"name": "r²SCAN", "program": "dft", "known_error": "In our tests on 74 crystals, none a known magnet or with a U, 83 quadrupole couplings lay typically 10% from the measured ones, but small ones can be far off, and in four salts with nearly degenerate d orbitals Fe's Mössbauer splittings were mostly 1.6 to 3 times too large."}, "notes": ["The gradients are for atoms at rest. Vzz is the tensor's principal value of largest size. A coupling is the size of eQVzz/h, for the isotope's tabulated quadrupole moment Q (Stone, IAEA, INDC(NDS)-0833, 2021). A site's number counts its element's sites in the structure's order.", "The gradients are those of the magnetic state, whose order, uneven filling of the orbitals or slight distortion can give a site a gradient or an asymmetry that the structure's symmetry forbids. Where it makes a site's atoms differ, the largest is given. An NQR line leaves out the hyperfine field of that order, which would split it.", "The remaining notes are on the crystal's structure and ground state.", "r²SCAN can choose the wrong magnetic order, or give one to a crystal that really has none."], "caution": "Some of these results are doubtful; see the notes after them.", "values": {"sites": {"Na1": {"Vzz_1e21_V_per_m2": -1.13, "asymmetry": 0.59, "Vzz_axis": "at 36° to its shortest bond (to O)", "isotope": "23Na", "quadrupole_coupling_size_MHz": 2.85, "highest_NQR_line_MHz": 1.51}, "Na2": {"Vzz_1e21_V_per_m2": -0.55, "asymmetry": 0.99, "isotope": "23Na", "quadrupole_coupling_size_MHz": 1.38, "highest_NQR_line_MHz": 0.795}, "Ca": {"Vzz_1e21_V_per_m2": -3.9, "asymmetry": 0.98, "isotope": "43Ca", "quadrupole_coupling_size_MHz": 3.85, "highest_NQR_line_MHz": 0.74}, "Ru": {"Vzz_1e21_V_per_m2": 7.02, "asymmetry": 0.04, "isotope": "101Ru", "quadrupole_coupling_size_MHz": 78.1, "highest_NQR_line_MHz": 23.4}, "O1": {"Vzz_1e21_V_per_m2": -7.59, "asymmetry": 0.6, "isotope": "17O", "quadrupole_coupling_size_MHz": 4.7, "highest_NQR_line_MHz": 1.33}, "O2": {"Vzz_1e21_V_per_m2": 6.76, "asymmetry": 0.14, "isotope": "17O", "quadrupole_coupling_size_MHz": 4.18, "highest_NQR_line_MHz": 1.25}}}, "structure": {"cell": {"a": 6.428, "b": 6.54, "c": 9.1}, "sites": [["Na", "4a", 0, 0, 0], ["Na", "4c", 0.25, 0.25, 0.25], ["Ca", "4b", 0, 0, 0.5], ["Ru", "4d", 0.25, 0.25, 0.75], ["O", "8h", 0, 0.0442, 0.7494], ["O", "8i", 0.2447, 0.25, 0.5328]], "relaxed_in": "r²SCAN", "starting_structure": "a calculated one from the Alexandria database"}, "ground_state": {"method": "r²SCAN", "program": "dft", "energy_above_hull_meV_per_atom": 25, "magnetic_order": "antiferromagnetic"}, "notes_on_the_results": {"notes": ["Where the asymmetry is near 1, Vzz's sign and axis say little.", "The remaining notes are on the crystal's structure and ground state.", "Without a U, the gap in r²SCAN of a compound with moments on an open d shell can be several times too narrow.", "The ground state leaves out spin–orbit coupling, which is strong on Ru, and can change or remove the moments, and with them the order and any gap."]}, "run_times": {"this_property": ["r²SCAN single point with electric field gradients (32 atoms, 96 k-points, spin-polarised): 20 s on 16 vCPUs (Intel Xeon)."]}}